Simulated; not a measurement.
{"formula": "MnTi4(PO4)6", "space_group": "R-3", "property": "lattice thermal conductivity", "of": {"temperature_K": 600}, "method": {"name": "the phonons' Boltzmann equation with three-phonon, four-phonon and isotope scattering but none by spins, and wave-like tunnelling between branches, on forces from r²SCAN+U", "program": "The DFT code, phono3py 4.13 and FourPhonon 1.3, with our own scripts for the force constants", "known_error": "In our tests near 300 K, some in PBEsol, crystals that were too anharmonic for this method or had imaginary modes came out at 0.3 to 4 times the measured value."}, "notes": ["The crystal is taken as perfectly ordered, and any mixing of its elements on one kind of site, as in a solid solution, would usually lower the conductivity, and greatly if their masses differ widely.", "The forces are those of the ferromagnetic state that was calculated, at 0 K. Heat that the spins carry is left out, and so is their scattering of phonons. That scattering would lower the lattice's part, above all where the spins are disordered. In our test at 300 K, MnF₂, MnO and MnTe, and NiO and Fe₂O₃ with a U, came out at 0.7 to 1.4 times their measured conductivities, but Cr₂O₃ at 3.4 times.", "An element's sites are numbered in the order in which the structure lists them.", "Wavevectors q are in the reciprocal axes of the conventional cell.", "The remaining notes are on the crystal's structure and ground state.", "In our tests on oxides of divalent Mn or Ni, the gap in r²SCAN with a U was mostly too narrow, by up to 1.8 eV.", "r²SCAN+U can choose the wrong magnetic order, or give one to a crystal that really has none."], "caution": "Some of these results are doubtful; see the notes after them.", "values": {"conductivity_W_per_m_K": null}, "structure": {"cell": {"a": 8.574, "c": 21.021}, "sites": [["Mn", "3a", 0, 0, 0], ["Ti", "6c", 0, 0, 0.1468], ["Ti", "6c", 0, 0, 0.3658], ["P", "18f", 0.0063, 0.2906, 0.7469], ["O", "18f", 0.0078, 0.1905, 0.8077], ["O", "18f", 0.0217, 0.1963, 0.6884], ["O", "18f", 0.0202, 0.8373, 0.9202], ["O", "18f", 0.0322, 0.2, 0.4158]], "relaxed_in": "r²SCAN+U (U = 1.7 eV on Mn and 1.4 eV on Ti)", "starting_structure": "a calculated one from the Materials Project"}, "ground_state": {"method": "r²SCAN+U", "program": "dft", "energy_above_hull_meV_per_atom": 0, "magnetic_order": "ferromagnetic", "kind_of_order_is_decided_in_this_method": false}, "notes_on_the_results": {"notes": ["The conductivity isn't settled, since at 600 K the calculated widths of its phonons are on average 8.6% of their frequencies, and we trust this perturbation theory only up to 8%. Without four-phonon scattering, whose calculated rates are unsure once they are so high, the mean width would be 5.0%. The fitted force constants give no imaginary phonon.", "The solution itself came to 1.47 W/(m K), as a mean over directions. That and the figures below may be far off, and count as no values. In our tests, crystals that were too anharmonic mostly came out at 0.4 to 0.9 times their measured conductivities, but CuI at 4 times. The force constants were fitted to the forces in 48 randomly displaced supercells, with Born charges found by perturbation theory with PBEsol+U, on the crystal as relaxed in that, with a U of 3.9 eV on Mn.", "By direction, the solution came to 1.57 W/(m K) in the plane of a and b, and 1.27 along c.", "The heat capacity is 2.79 MJ/(m³ K). In displacements as large as classical thermal motion's, the cubic forces are 18% of the harmonic ones. The strongest bonds set that figure, which says little of a loosely held atom. Over all the modes, most of which carry little heat, the phonons' widths are on average 8.6% of their frequencies, and would be 5.0% without four-phonon scattering. Four-phonon collisions make 36% of the scattering of those that carry the heat.", "Half of the heat is carried by phonons below 105 cm⁻¹, and nine tenths below 424, in a spectrum that reaches 1274 and whose widest gap runs from 682 to 949. Half is carried by free paths of over 0.90 nm, in modes that hold 2.1% of the heat capacity. Half is carried by phonons that are faster than 2.3 km/s, and half by those that live longer than 0.46 ps. These medians follow whichever modes still carry the heat, so more scattering can raise them.", "By frequency, in steps of 100 cm⁻¹ from zero, the shares of the heat are 49, 21, 11, 6, 6 and 2%, with 4% above 600. By branch, counted from the lowest at each wavevector, the first 6 carry 15, 25, 4, 1, 3 and 1%, and the other 99 together 52%.", "These are the 8 modes with the largest shares of the heat on this mesh of 225 wavevectors, each with its number of equivalent wavevectors, its frequency, speed and lifetime, and their joint share: branch 2 at q = (1/5, 0, 0), ×6, 42 cm⁻¹, 4.5 km/s, 5.2 ps, 12.2%; branch 1 at q = (1/5, 0, 0), ×6, 35 cm⁻¹, 3.5 km/s, 2.9 ps, 4.0%; branch 2 at q = (0, 1/5, 1/3), ×6, 44 cm⁻¹, 4.0 km/s, 2.3 ps, 3.5%; branch 1 at q = (0, 1/5, 1/3), ×6, 41 cm⁻¹, 3.7 km/s, 1.9 ps, 2.5%; branch 2 at q = (0, 0, 1/3), ×2, 22 cm⁻¹, 4.1 km/s, 6.8 ps, 2.4%; branch 1 at q = (0, 0, 1/3), ×2, 22 cm⁻¹, 4.1 km/s, 6.8 ps, 2.4%; branch 1 at q = (1/5, 0, 1/3), ×6, 42 cm⁻¹, 3.8 km/s, 1.8 ps, 2.3%; branch 2 at q = (1/5, 0, 1/3), ×6, 48 cm⁻¹, 4.2 km/s, 1.2 ps, 1.9%. The modes nearest Γ also stand for the longer waves that the mesh misses, so their shares, and those of the lowest frequencies, depend on the mesh. The four-phonon rates are sampled at random, so the lifetime and share of a mode that is scattered mostly that way can be far off.", "It would be 25% higher without four-phonon scattering, the same with one isotope of each element, and the same by relaxation times. Tunnelling between modes gives 69% of it, or 1.0 W/(m K), which is left out of the shares of the heat above. Our own correction for the longest sound waves, which phono3py's mesh samples poorly, gives 4% of the conductivity. In grains of 100 nm, whose walls scatter every phonon, it is 1.44 W/(m K), or 98% as much. Of the heat in those grains, tunnelling aside, half is carried below 120 cm⁻¹ and nine tenths below 430, and the lowest three branches carry 40%. With the bulk crystal's tunnelling, the conductivity within such a grain is 1.53 W/(m K) along a, 1.53 along b and 1.25 along c. Tunnelling isn't calculated again for the mean values without four-phonon scattering, with one isotope of each element and in grains, but is held at 1.0 W/(m K).", "By the fitted force constants, the lowest optical mode at Γ is 69 cm⁻¹, moving the atoms mostly perpendicular to c, with 99% of its kinetic energy on O (37% on O4 and 30% on O3); and the lowest mode of the waves that double the cell, at q = (1/2, 0, 1/2), is 54 cm⁻¹, with 56% of its kinetic energy on O (17% on O1 and 16% on O3), 18% on P, 15% on Ti (11% on Ti2) and 11% on Mn.", "At 600 K its phonons are strongly damped. Heat then also shifts their frequencies, which is left out, and can change the value by a third or more.", "A separate calculation of its harmonic spectrum, by frozen waves, found no imaginary mode at its own wavevectors.", "The remaining notes are on the crystal's structure and ground state.", "The magnetic order is undecided, since the lowest states are too close to rank with confidence. The spins lie 8.6 Å or more apart and hardly couple, so they would be paramagnetic at all but the lowest temperatures.", "The gap depends on the order: in r²SCAN+U and on the same k-points, another state, with opposed spins and no net moment, has a gap that is 0.08 eV wider."]}, "run_times": {"this_property": ["Drawing of randomly displaced supercells: 3 s on 4 vCPUs (Intel Xeon).", "r²SCAN+U single point, 52 runs (spin-polarised): from 17 s (105 atoms, 2 k-points) to 94 s (175 atoms, 4 k-points) on 16 vCPUs, summing to 39 min.", "PBEsol+U single point (35 atoms, 3×3×3 k-mesh, spin-polarised): 11 s on 4 vCPUs (AMD EPYC).", "PBEsol+U single point (35 atoms, 98 k-points, spin-polarised): 20 s on 16 vCPUs (AMD EPYC).", "PBEsol+U relaxation (35 atoms, 3×3×3 k-mesh, spin-polarised, 6 steps): 18 s on 16 vCPUs (AMD EPYC).", "PBEsol+U single point with band energies, 2 runs (35 atoms, 98 k-points, spin-polarised): 18 s (bands at 11 k-points) and 33 s (bands at 45 k-points) on 16 vCPUs (AMD EPYC).", "PBEsol+U DFPT permittivity and Born charges with their ground state (35 atoms, 50 k-points, 144-point k-mesh for the field's response in a reduced basis, spin-polarised): 8.7 min on 16 vCPUs (AMD EPYC).", "phono3py and FourPhonon, phonon Boltzmann transport with three-phonon scattering and randomly sampled four-phonon processes, after a fit of force constants to given forces (35 atoms, 225 three-phonon q-points): 10 min on 16 vCPUs (AMD EPYC).", "Together these used 16 vCPU-hours."]}}